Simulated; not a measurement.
{"material": "V₃Rh on GaP(001)", "family": "metallic compounds on III–V and II–VI semiconductors", "design": {"semiconductor": "GaP", "face": "(001)", "contact": "V3Rh"}, "name": "V₃Rh on GaP(001)", "semiconductor": "GaP", "semiconductor_face": "(001)", "contact": "V3Rh", "contact_structure": "relaxed from COD 1538188", "contact_space_group": "Pm-3n", "spin": "none, so any magnetic order is left out", "terminating_element": null, "segregated_element": null, "method": "Periodic cells of alternating semiconductor and contact, each with two interfaces and its own orientation of the contact, which takes the strain. The learned potential PET-MAD chose each cell's endings and arrangement. Our DFT code then relaxed all but the semiconductor's middle in r²SCAN (PAW, 480 eV). A barrier joins r²SCAN's Fermi level to the bulk's HSE06 band edges through the electrostatic potential in that middle, with spin–orbit coupling in the valence edge. It and the interface energy are means of the cell's two interfaces. The interface energy is against the bulk semiconductor and the strained contact, whose strain energy is the learned potential's, at the chemical potentials given, and against the pure element for any added atoms. A relaxation has settled once its forces are under 0.12 eV/Å and the next step promises under 0.03 eV, or once they are under 0.35 eV/Å and two steps have gained under 0.03 eV.", "check_against_measurements": {"summary": "This method failed its comparison with measurements on such contacts. Against 47 published barriers of cleanly laid contacts on III–V crystals, nearly all pure metals and two on an antimony-covered face, it was 0.30 eV off (root mean square), and 0.19 eV too low on average. The difference between two contacts on one crystal was 0.22 eV off, which is worse than the 0.17 eV of predicting none, though the difference between two semiconductors under one metal did beat that. These compounds, the ordered alloys and interface energies are unchecked. So these values are this method's, and aren't known to be a real contact's.", "properties": {}}, "notes": ["with one cell, the barrier is that of the arrangement found, and another search could give a different one", "every interface is clean and at 0 K; the search lets the outer 3 to 4 Å of each crystal mix, which for a reactive metal can take up most or all of the contact, as that may be only 11 Å thick", "the search is short and can miss the lowest arrangement, and the barriers have no image lowering or band bending", "the k-mesh is shifted to leave out the zone's centre, so states at a band's very edge aren't sampled; a negative barrier means that the Fermi level lies in the band, and its size is rough", "VASP supplied the band edges' small steps from the k-mesh to the true extrema, and the spin–orbit shift"], "caution": "Some of these results are doubtful; see the notes after them.", "electron_barrier_eV": 1.34, "hole_barrier_eV": 0.89, "hse06_band_gap_eV": 2.23, "interface_energy_J_per_m2": 0.14, "values_are": "means over the cells", "cells_without_a_result": 0, "barrier_standard_error_eV": 0.14, "barrier_standard_error_is": "from the 0.14 eV by which such a contact's cells usually scatter", "chemical_potentials_against_the_elements_eV": {"Ga": -0.53, "P": -0.53, "V": -0.24, "Rh": -0.73}, "cells": [{"contact_face": "(110)", "contact_strains_percent": [-0.6, -6.2], "area_angstrom2": 89.1, "formula": "Ga48P54Rh21V73", "electron_barrier_eV": 1.34, "hole_barrier_eV": 0.89, "interface_energy_J_per_m2": 0.14, "depth_of_the_deepest_atom_whose_bonding_differs_from_the_bulks_angstrom": 4.0, "k_mesh": [4, 2, 1], "largest_force_eV_per_angstrom": 0.112, "relaxation_settled": true, "thickest_mixed_layer_angstrom": 1.2, "contact_atoms": 94, "contact_atoms_over_3.6_angstrom_from_the_semiconductors": 54, "structure_from_the_learned_potential": {"lattice_angstrom": [[7.707, 0.0, 0.0], [0.0, 11.561, 0.0], [-2.929, -0.687, 36.381]], "species": ["Rh", "Rh", "Rh", "Rh", "Rh", "Rh", "V", "V", "V", "V", "V", "V", "V", "V", "V", "V", "V", "V", "V", "V", "V", "V", "V", "V", "P", "P", "P", "P", "P", "P", "Rh", "V", "Ga", "Ga", "Ga", "Ga", "Ga", "Ga", "P", "P", "P", "P", "P", "P", "Ga", "Ga", "Ga", "Ga", "Ga", "Ga", "P", "P", "P", "P", "P", "P", "Ga", "Ga", "Ga", "Ga", "Ga", "Ga", "P", "P", "P", "P", "P", "P", "Ga", "Ga", "Ga", "Ga", "Ga", "Ga", "P", "P", "P", "P", "P", "P", "Ga", "Ga", "Ga", "Ga", "Ga", "Ga", "P", "P", "P", "P", "P", "P", "Ga", "Ga", "Ga", "Ga", "Ga", "Ga", "P", "P", "P", "P", "P", "P", "Ga", "Ga", "Ga", "Ga", "Ga", "Ga", "P", "P", "P", "P", "P", "P", "Ga", "Ga", "Ga", "Ga", "Ga", "Ga", "Rh", "Rh", "P", "P", "P", "P", "P", "P", "V", "V", "V", "V", "V", "V", "V", "V", "V", "V", "V", "V", "V", "V", "V", "V", "V", "V", "Rh", "Rh", "Rh", "Rh", "Rh", "Rh", "V", "V", "V", "V", "V", "V", "V", "V", "V", "V", "V", "V", "V", "V", "V", "V", "V", "V", "Rh", "Rh", "Rh", "Rh", "Rh", "Rh", "V", "V", "V", "V", "V", "V", "V", "V", "V", "V", "V", "V", "V", "V", "V", "V", "V", "V"], "cartesian_positions_angstrom": [[1.83, 1.836, -14.136], [3.09, 5.723, -14.083], [5.66, 1.874, -14.124], [0.513, 9.548, -14.06], [4.411, 9.554, -14.067], [6.985, 5.724, -14.059], [7.582, 3.287, -13.31], [7.618, 0.429, -13.287], [5.039, 4.295, -13.275], [4.976, 7.144, -13.231], [2.448, 10.981, -13.253], [2.524, 8.128, -13.228], [2.448, 3.78, -12.527], [5.049, -0.064, -12.466], [7.616, 7.629, -12.362], [1.21, 5.689, -12.278], [3.746, 1.854, -12.375], [6.302, 9.591, -12.25], [1.206, 9.978, -11.448], [1.214, 1.486, -11.468], [6.24, 2.229, -11.414], [6.29, 5.273, -11.461], [3.715, 6.11, -11.194], [3.82, 9.212, -11.212], [5.664, 7.587, -11.012], [4.444, 3.768, -11.026], [0.332, 3.76, -11.022], [1.866, 7.671, -10.994], [7.131, -0.037, -10.99], [3.021, -0.023, -11.0], [2.353, 3.793, -9.963], [5.089, 0.029, -9.948], [5.207, 9.306, -8.936], [5.279, 5.837, -8.927], [2.316, 9.554, -8.955], [5.706, 2.21, -8.885], [2.531, 5.944, -8.786], [2.045, 1.639, -8.928], [5.713, 11.565, -7.603], [1.953, 11.428, -7.488], [1.998, 3.832, -7.534], [5.764, 7.65, -7.463], [1.944, 7.737, -7.464], [5.763, 3.98, -7.469], [3.862, 0.004, -6.107], [3.846, 3.848, -6.107], [3.85, 7.708, -6.08], [-0.035, -0.013, -6.179], [0.05, 3.875, -6.181], [0.006, 7.706, -6.125], [3.854, 1.927, -4.769], [3.854, 5.781, -4.769], [3.854, 9.634, -4.769], [0.0, 1.927, -4.769], [0.0, 5.781, -4.769], [0.0, 9.634, -4.769], [5.781, 9.634, -3.406], [5.781, 1.927, -3.406], [5.781, 5.781, -3.406], [1.927, 9.634, -3.406], [1.927, 1.927, -3.406], [1.927, 5.781, -3.406], [5.781, 0.0, -2.044], [5.781, 3.854, -2.044], [5.781, 7.708, -2.044], [1.927, 0.0, -2.044], [1.927, 3.854, -2.044], [1.927, 7.708, -2.044], [0.0, 7.708, -0.681], [0.0, 0.0, -0.681], [0.0, 3.854, -0.681], [3.854, 7.708, -0.681], [3.854, 0.0, -0.681], [3.854, 3.854, -0.681], [0.0, 9.634, 0.681], [0.0, 1.927, 0.681], [0.0, 5.781, 0.681], [3.854, 9.634, 0.681], [3.854, 1.927, 0.681], [3.854, 5.781, 0.681], [1.927, 5.781, 2.044], [1.927, 9.634, 2.044], [1.927, 1.927, 2.044], [5.781, 5.781, 2.044], [5.781, 9.634, 2.044], [5.781, 1.927, 2.044], [1.927, 7.708, 3.406], [1.927, 0.0, 3.406], [1.927, 3.854, 3.406], [5.781, 7.708, 3.406], [5.781, 0.0, 3.406], [5.781, 3.854, 3.406], [3.854, 3.854, 4.769], [3.854, 7.708, 4.769], [3.854, 0.0, 4.769], [7.708, 3.854, 4.769], [7.708, 7.708, 4.769], [7.708, 0.0, 4.769], [3.85, 5.786, 6.194], [3.746, 9.63, 6.121], [3.867, 1.919, 6.102], [7.841, 5.782, 6.103], [7.649, 9.634, 6.153], [7.735, 1.923, 6.126], [5.916, 5.854, 7.366], [5.784, 1.944, 7.446], [5.661, 9.66, 7.442], [1.973, 1.908, 7.474], [1.851, 9.555, 7.561], [1.932, 5.754, 7.695], [5.967, 3.921, 8.665], [1.859, 11.55, 8.827], [5.728, 7.744, 8.774], [5.65, -0.009, 8.887], [1.752, 7.717, 9.095], [2.04, 3.665, 9.084], [4.193, 4.677, 9.893], [7.679, 0.69, 10.02], [3.862, 7.18, 10.11], [3.711, 0.658, 10.137], [7.638, 3.326, 10.226], [7.349, 8.38, 10.381], [6.126, 10.549, 11.126], [3.333, 2.847, 11.186], [6.559, 6.768, 12.177], [3.989, 10.668, 12.195], [5.38, 3.158, 12.204], [0.344, 10.878, 12.269], [2.718, 7.028, 12.343], [1.416, 3.083, 12.374], [4.557, 5.473, 12.51], [7.228, 1.645, 12.527], [4.718, 8.398, 12.656], [2.195, 0.727, 12.696], [7.274, 4.535, 12.702], [2.077, 9.318, 12.756], [7.2, 8.861, 13.383], [4.681, 1.172, 13.478], [2.128, 5.033, 13.618], [0.775, 6.936, 13.659], [5.973, 10.814, 13.706], [3.42, 3.09, 13.785], [5.915, 6.445, 14.472], [5.974, 3.592, 14.488], [3.383, 10.302, 14.493], [0.835, 11.309, 14.529], [3.446, 7.45, 14.536], [0.787, 2.561, 14.553], [1.416, 8.871, 15.312], [6.562, 1.174, 15.331], [0.195, 5.006, 15.337], [5.361, 8.87, 15.33], [2.785, 1.146, 15.358], [4.034, 5.04, 15.362], [7.249, 10.316, 16.225], [2.103, 6.482, 16.236], [4.689, 2.617, 16.239], [7.239, 7.421, 16.214], [2.106, 3.568, 16.258], [4.671, 11.27, 16.223], [4.686, 6.957, 17.105], [7.242, 3.099, 17.094], [2.1, 10.782, 17.082], [5.971, 5.026, 17.09], [0.819, 1.158, 17.088], [3.385, 8.875, 17.073], [5.955, 9.351, 17.931], [0.818, 5.503, 17.93], [3.385, 1.639, 17.942], [0.823, 8.392, 17.93], [3.402, 4.549, 17.929], [5.972, 0.689, 17.932], [2.751, 6.95, 18.817], [5.32, 3.102, 18.812], [0.174, 10.791, 18.816], [6.606, 6.953, 18.823], [1.467, 3.1, 18.813], [4.028, 10.791, 18.806], [4.673, 8.392, 19.712], [7.255, 4.55, 19.709], [2.111, 0.688, 19.675], [4.678, 5.512, 19.722], [7.236, 1.641, 19.678], [2.098, 9.346, 19.712], [2.114, 5.031, 20.548], [4.671, 1.163, 20.52], [7.239, 8.872, 20.556], [3.394, 3.115, 20.534], [5.951, 10.779, 20.537], [0.826, 6.953, 20.54], [3.387, 7.424, 21.424], [5.947, 3.579, 21.383], [0.816, 11.272, 21.387], [5.97, 6.48, 21.426], [0.827, 2.622, 21.374], [3.397, 10.321, 21.4]]}, "structure_relaxed_in_r2scan": {"lattice_angstrom": [[7.707, 0.0, 0.0], [0.0, 11.561, 0.0], [-2.896, -0.725, 36.405]], "species": ["Rh", "Rh", "Rh", "Rh", "Rh", "Rh", "V", "V", "V", "V", "V", "V", "V", "V", "V", "V", "V", "V", "V", "V", "V", "V", "V", "V", "P", "P", "P", "P", "P", "P", "Rh", "V", "Ga", "Ga", "Ga", "Ga", "Ga", "Ga", "P", "P", "P", "P", "P", "P", "Ga", "Ga", "Ga", "Ga", "Ga", "Ga", "P", "P", "P", "P", "P", "P", "Ga", "Ga", "Ga", "Ga", "Ga", "Ga", "P", "P", "P", "P", "P", "P", "Ga", "Ga", "Ga", "Ga", "Ga", "Ga", "P", "P", "P", "P", "P", "P", "Ga", "Ga", "Ga", "Ga", "Ga", "Ga", "P", "P", "P", "P", "P", "P", "Ga", "Ga", "Ga", "Ga", "Ga", "Ga", "P", "P", "P", "P", "P", "P", "Ga", "Ga", "Ga", "Ga", "Ga", "Ga", "P", "P", "P", "P", "P", "P", "Ga", "Ga", "Ga", "Ga", "Ga", "Ga", "Rh", "Rh", "P", "P", "P", "P", "P", "P", "V", "V", "V", "V", "V", "V", "V", "V", "V", "V", "V", "V", "V", "V", "V", "V", "V", "V", "Rh", "Rh", "Rh", "Rh", "Rh", "Rh", "V", "V", "V", "V", "V", "V", "V", "V", "V", "V", "V", "V", "V", "V", "V", "V", "V", "V", "Rh", "Rh", "Rh", "Rh", "Rh", "Rh", "V", "V", "V", "V", "V", "V", "V", "V", "V", "V", "V", "V", "V", "V", "V", "V", "V", "V"], "cartesian_positions_angstrom": [[1.788, 1.875, -14.152], [3.082, 5.766, -14.088], [5.648, 1.917, -14.126], [0.511, 9.589, -14.071], [4.375, 9.595, -14.06], [6.945, 5.76, -14.076], [7.571, 3.338, -13.286], [7.589, 0.452, -13.264], [5.006, 4.315, -13.263], [4.975, 7.203, -13.213], [2.436, 11.028, -13.259], [2.489, 8.141, -13.209], [2.414, 3.829, -12.547], [5.029, 0.005, -12.457], [7.593, 7.668, -12.346], [1.169, 5.712, -12.256], [3.694, 1.911, -12.348], [6.29, 9.629, -12.246], [1.154, 10.023, -11.438], [1.165, 1.502, -11.438], [6.235, 2.287, -11.421], [6.293, 5.311, -11.453], [3.693, 6.163, -11.173], [3.809, 9.226, -11.17], [5.636, 7.625, -10.992], [4.44, 3.811, -11.018], [0.313, 3.774, -10.965], [1.853, 7.699, -10.98], [7.066, 0.017, -10.956], [2.996, -0.017, -11.015], [2.341, 3.726, -9.985], [5.022, 0.053, -9.895], [5.12, 9.316, -8.89], [5.279, 5.853, -8.906], [2.314, 9.55, -8.92], [5.36, 2.224, -8.872], [2.607, 5.896, -8.756], [2.772, 1.57, -8.964], [5.745, 11.498, -7.594], [1.965, 11.47, -7.535], [2.031, 3.83, -7.569], [5.757, 7.661, -7.45], [1.921, 7.709, -7.482], [5.774, 3.982, -7.484], [3.86, -0.013, -6.131], [3.864, 3.859, -6.116], [3.828, 7.706, -6.088], [-0.005, -0.015, -6.202], [0.075, 3.859, -6.204], [0.005, 7.708, -6.122], [3.854, 1.927, -4.769], [3.854, 5.781, -4.769], [3.854, 9.634, -4.769], [0.0, 1.927, -4.769], [0.0, 5.781, -4.769], [0.0, 9.634, -4.769], [5.781, 9.634, -3.406], [5.781, 1.927, -3.406], [5.781, 5.781, -3.406], [1.927, 9.634, -3.406], [1.927, 1.927, -3.406], [1.927, 5.781, -3.406], [5.781, 0.0, -2.044], [5.781, 3.854, -2.044], [5.781, 7.708, -2.044], [1.927, 0.0, -2.044], [1.927, 3.854, -2.044], [1.927, 7.708, -2.044], [0.0, 7.708, -0.681], [0.0, 0.0, -0.681], [0.0, 3.854, -0.681], [3.854, 7.708, -0.681], [3.854, 0.0, -0.681], [3.854, 3.854, -0.681], [0.0, 9.634, 0.681], [0.0, 1.927, 0.681], [0.0, 5.781, 0.681], [3.854, 9.634, 0.681], [3.854, 1.927, 0.681], [3.854, 5.781, 0.681], [1.927, 5.781, 2.044], [1.927, 9.634, 2.044], [1.927, 1.927, 2.044], [5.781, 5.781, 2.044], [5.781, 9.634, 2.044], [5.781, 1.927, 2.044], [1.927, 7.708, 3.406], [1.927, 0.0, 3.406], [1.927, 3.854, 3.406], [5.781, 7.708, 3.406], [5.781, 0.0, 3.406], [5.781, 3.854, 3.406], [3.854, 3.854, 4.769], [3.854, 7.708, 4.769], [3.854, 0.0, 4.769], [7.708, 3.854, 4.769], [7.708, 7.708, 4.769], [7.708, 0.0, 4.769], [3.832, 5.786, 6.186], [3.745, 9.632, 6.123], [3.873, 1.919, 6.109], [7.824, 5.78, 6.101], [7.642, 9.634, 6.15], [7.72, 1.928, 6.132], [5.89, 5.846, 7.357], [5.78, 1.945, 7.483], [5.656, 9.675, 7.451], [1.966, 1.929, 7.462], [1.842, 9.558, 7.553], [1.912, 5.748, 7.689], [5.945, 3.933, 8.696], [1.816, 11.561, 8.802], [5.732, 7.741, 8.762], [5.606, -0.014, 8.916], [1.747, 7.722, 9.079], [2.047, 3.677, 9.073], [4.164, 4.732, 9.924], [7.655, 0.723, 10.026], [3.871, 7.233, 10.114], [3.649, 0.631, 10.141], [7.652, 3.369, 10.237], [7.354, 8.396, 10.354], [6.179, 10.528, 11.143], [3.373, 2.825, 11.185], [6.58, 6.788, 12.162], [4.036, 10.686, 12.201], [5.395, 3.161, 12.216], [0.365, 10.85, 12.274], [2.763, 7.04, 12.358], [1.446, 3.109, 12.35], [4.596, 5.482, 12.562], [7.251, 1.632, 12.523], [4.76, 8.405, 12.661], [2.216, 0.74, 12.657], [7.298, 4.551, 12.707], [2.112, 9.332, 12.758], [7.229, 8.882, 13.457], [4.678, 1.197, 13.496], [2.12, 5.045, 13.629], [0.799, 6.944, 13.639], [5.993, 10.821, 13.742], [3.423, 3.106, 13.789], [5.938, 6.47, 14.463], [5.98, 3.564, 14.502], [3.399, 10.329, 14.485], [0.855, 11.295, 14.536], [3.44, 7.437, 14.565], [0.814, 2.588, 14.539], [1.463, 8.871, 15.366], [6.601, 1.176, 15.35], [0.186, 5.02, 15.365], [5.346, 8.874, 15.366], [2.765, 1.155, 15.372], [4.056, 5.038, 15.377], [7.264, 10.302, 16.243], [2.106, 6.466, 16.258], [4.702, 2.602, 16.243], [7.255, 7.432, 16.236], [2.108, 3.582, 16.267], [4.671, 11.29, 16.243], [4.696, 6.962, 17.116], [7.248, 3.108, 17.097], [2.108, 10.792, 17.096], [5.97, 5.03, 17.085], [0.823, 1.167, 17.092], [3.403, 8.875, 17.092], [5.966, 9.36, 17.966], [0.826, 5.508, 17.97], [3.394, 1.644, 17.963], [0.824, 8.393, 17.968], [3.404, 4.548, 17.96], [5.973, 0.686, 17.951], [2.759, 6.953, 18.834], [5.326, 3.102, 18.833], [0.187, 10.796, 18.836], [6.61, 6.952, 18.845], [1.469, 3.1, 18.831], [4.038, 10.798, 18.829], [4.678, 8.391, 19.727], [7.26, 4.549, 19.721], [2.118, 0.692, 19.697], [4.685, 5.515, 19.723], [7.241, 1.641, 19.69], [2.109, 9.354, 19.724], [2.115, 5.035, 20.587], [4.676, 1.167, 20.561], [7.255, 8.873, 20.59], [3.399, 3.115, 20.561], [5.956, 10.78, 20.569], [0.835, 6.959, 20.573], [3.392, 7.429, 21.443], [5.95, 3.602, 21.406], [0.816, 11.291, 21.414], [5.972, 6.478, 21.448], [0.838, 2.608, 21.403], [3.409, 10.31, 21.427]]}}], "notes_on_the_results": {"notes": ["in cell 1 the two interfaces together are rich in the semiconductor's anions, as the search could choose among a face's endings and add atoms; a real contact with fewer to draw on could have another barrier", "the chemical potentials given are in the middle of the range that the two crystals allow; the search could add or remove atoms at those, as if from a reservoir, and the interface energy includes what that gained; had the two crystals been their only source, with pure elements left over, the same cells would give about 0.6 J/m², or less if those elements reacted in turn"]}, "run_times": ["structure search with the learned potential PET-MAD, 2 runs (196 to 275 atoms): 690 to 946 s each on 16 vCPUs (Intel Xeon).", "r²SCAN relaxation in our DFT code (196 atoms): 316 s on 16 vCPUs (AMD EPYC).", "r²SCAN single point in our DFT code (196 atoms): 1,207 s on 16 vCPUs (AMD EPYC)."]}